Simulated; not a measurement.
{"formula": "ZnSiN2", "space_group": "Pna2_1", "property": "relaxed structure and ground state", "method": {"name": "optB88-vdW", "program": "VASP 6.6.1", "in_general": "The crystal is relaxed with density functional theory in VASP, a plane-wave PAW code, using optB88-vdW, a nonlocal van der Waals functional, with spin. DFT starts from a learned potential's guess (PET-MAD or PET-OMat) where that lies near the starting structure, and from the starting structure too where the guess goes far. A few collinear magnetic orders are tried wherever a moment survives, and the relaxation keeps the starting symmetry unless such an order lowers it. All this is at 0 K, for perfectly ordered crystals, without zero-point energy, spin–orbit coupling or a Hubbard U. VASP gives the energies, forces and stresses, and our own optimiser moves the atoms and the cell, with the stress corrected for the finite cutoff."}, "structure": {"cell": {"a": 5.271, "b": 6.293, "c": 5.064}, "sites": [["Zn", "4a", 0.0838, 0.1247, 0], ["Si", "4a", 0.0726, 0.6251, 0.0003], ["N", "4a", 0.0554, 0.5987, 0.3457], ["N", "4a", 0.1079, 0.1519, 0.4048]], "relaxed_in": "optB88-vdW", "starting_structure": "a calculated one from the Materials Project", "before_relaxation": {"space_group": "Pna2_1", "cell": {"a": 5.239, "b": 6.252, "c": 5.025}, "sites": [["Zn", "4a", 0.0835, 0.1244, 0], ["Si", "4a", 0.0727, 0.6251, 0.0006], ["N", "4a", 0.0557, 0.5985, 0.3462], ["N", "4a", 0.108, 0.1522, 0.4054]]}}, "values": {"volume_Å3_per_atom": 10.5, "density_g_per_cm3": 4.8, "formation_energy_eV_per_atom": -0.912, "band_gap_eV": 3.33, "least_direct_gap_eV": 3.59, "magnetic_order": "none"}, "notes_on_the_results": {"notes": ["Relaxed ZnSiN₂: space group Pna2_1, 16 atoms in the primitive cell, 10.50 Å³ per atom, 4.80 g/cm³", "Neighbours: Zn has 4 N (1 at 2.04, 2 at 2.06 and 1 at 2.07 Å) [ZnN₄ tetrahedron, angles 105 to 117°]. Si has 4 N (1 at 1.75 and 3 at 1.76 Å) [SiN₄ tetrahedron]. N1 has 2 Si at 1.75 and 1.76 Å (123° apart) and 2 Zn at 2.04 and 2.06 Å. N2 has 2 Si at 1.76 Å (121° apart) and 2 Zn at 2.06 and 2.07 Å. The shortest Zn–Si distance is 3.02 Å, Si–Si 3.07 Å and Zn–Zn 3.07 Å.", "Formation energy: −0.912 eV per atom, from hcp Zn (space group P6_3/mmc), Si (space group Fd-3m) and N₂ molecules.", "Magnetism: no moments survive from a start with parallel spins.", "Band gap (optB88-vdW): 3.33 eV, indirect, from the zone-boundary point k = (0, 0.5, 0.5) to Γ. The least direct gap is 3.59 eV, at Γ. Here k is in the reciprocal axes of the conventional cell."]}, "run_times": {"this_calculation": ["VASP, optB88-vdW single point, 2 runs (16 atoms): 30 s (36 k-points, spin-polarised, light settings) and 51 s (120 k-points) on 32 vCPUs (AMD EPYC).", "The learned potential PET-OMat, finite-difference Hessian to precondition DFT's relaxation (16 atoms): 10 s on 4 vCPUs (AMD EPYC).", "VASP, optB88-vdW relaxation (16 atoms, 36 k-points, 3 steps): 74 s on 32 vCPUs (AMD EPYC).", "VASP, optB88-vdW single point with band energies (16 atoms, 72 k-points, bands at 109 k-points): 85 s on 32 vCPUs (AMD EPYC).", "Together these used 2.1 vCPU-hours."]}}